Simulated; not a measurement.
{"material": "amorphous SiO₂/largely crystalline HfO₂ with an oxide layer of 50% Pa and 50% Ti, at 3.6×10¹⁴ cations/cm²", "family": "thinner and thicker dipole layers between amorphous silica and largely crystalline hafnia", "design": {"dopant": "Pa", "codopant": "Ti", "share": 50, "cations": 4}, "added_cations_1e14_per_cm2": {"Pa": 1.81, "Ti": 1.81}, "method": "Learned potentials made this structure. NEP89 quenched the two films, and PET-MAD relaxed them, and then, with every mass set to 25 u, melted the middle of the stack at 5000 K, held it at 3200 K for 4.5 ps, cooled it to 1400 K in 9 ps and then to 100 K, and relaxed it. r²SCAN at 500 eV (PAW, Γ point, dipole correction) then relaxed it for up to 12 steps, towards 0.12 eV/Å. Atoms tagged 0 stayed where the potentials put them, and those tagged 2 moved as one body. The undoped stacks' and crystalline oxides' values were calculated beforehand in the DFT code, with the same PAW files. A threshold shift is the vacuum step of a blank, which is the same stack with a layer of HfO₂, less this stack's. The blank's layer has as many cations as this one. What HSE06 adds to the blank is taken from a blank with eight. No cell was tested for whether bonds still join the silica to the hafnia.", "check_against_measurements": "At this dose the method failed its check. With La, Al and Y, mean shifts from the blank were 0.165 V off, where predicting no shift gives 0.166, though the three came out in the measured order. From the stack with no layer, which wasn't the check's zero, they were 0.05 V off. The measured values were interpolated or scaled from other doses, and the other elements and quantities are unchecked at this one. No measured shift was compared for Pa. Measured with Ti alone, in other stacks: about +0.25 V for 1 nm of its oxide (Maeng et al., Applied Physics Letters 96, 082905, 2010).", "limits": "There is no silicon channel, gate metal or fixed charge, and the layer was put at the interface by hand. The potentials have no explicit long-range electrostatics. PET-MAD's energies favour large dipoles more than r²SCAN's do, so it probably exaggerates differences between layers. The slab's free faces can set its gap. The melt's height is fixed by an assumed volume for each oxide, which the added thickness mostly repeats.", "note": "This is one small glass. Its step scatters from glass to glass by 0.6 to 1.2 V, depending on the layer, so only the mean of many is a prediction. A state's shares are as the DFT code divides it among the atoms, and another division would give other shares.", "zero_of_the_shifts": "The blank only adds HfO₂ to HfO₂, which should shift nothing, yet its vacuum step lies 0.21 ± 0.05 V from that of the stack with no layer, for an unknown cause. So the zero of these shifts is unsure by about that much, and those from the blank were mostly more negative than the measured ones. This layer's mean shift is negative from the blank and positive from the stack with no layer, so the calculation doesn't show which way it moves a threshold.", "threshold_shift_of_all_cells_V": {"mean": -0.113, "standard_error": 0.058, "cells": 128, "mean_from_the_stack_with_no_layer": 0.1}, "r2SCAN": {"vacuum_step_hafnia_less_silica_eV": -1.843, "slab_gap_eV": 3.159, "highest_filled_state_shares": {"Si": 0.0, "O": 0.94, "Hf": 0.04, "Ti": 0.0, "Pa": 0.02}, "lowest_empty_state_shares": {"Si": 0.0, "O": 0.1, "Hf": 0.01, "Ti": 0.05, "Pa": 0.84}, "threshold_shift_V": 0.912, "largest_force_left_eV_per_angstrom": 0.112, "dopants": {"Pa": {"effective_coordination_number": 4.9, "oxygen_bond_angstrom": 2.153, "share_of_its_oxygens_on_Si": 0.36, "share_of_its_oxygens_on_Hf": 0.55}, "Ti": {"effective_coordination_number": 3.87, "oxygen_bond_angstrom": 1.85, "share_of_its_oxygens_on_Si": 0.29, "share_of_its_oxygens_on_Hf": 0.43}}, "Si_O_Si_bridges": 42, "oxygens_on_one_Si": 12, "O_O_bonds": 0}, "structure_from_the_learned_potentials": {"cell_angstrom": [10.5, 10.5, 28.0], "elements": "Si O Si O O Si Si O Si O O O O Si O Si O O O O Si O Si O O Si Si Si O O O O Si O O Si O O O Si O O O Si O Si O O O O O O O Si Si O O O O O O O Si Si Si O Si O O Si O O O Hf O O O Hf Hf O Hf O O O O O O O O O O Hf O O O Hf O O O Hf O O O O O Hf O O O Hf O Hf O Hf Hf O Hf O O O O O Hf Hf O Hf Hf O O O Hf O Hf Hf O O Hf O O O Hf O Hf Hf O O O Ti Pa O O Pa O O Ti O O", "tags": "0000110001101111111110100001111010101101010011010100110011100000000011001221112122121221222111111121221122212212212212111222111122122112212221111111111111111", "positions_angstrom": [[4.75, 7.036, 8.7], [2.42, 5.132, 5.954], [0.911, 1.338, 6.219], [9.968, 1.146, 5.45], [3.506, 6.098, 16.98], [7.39, 5.71, 9.375], [4.015, 5.354, 6.331], [6.361, 6.863, 8.91], [9.177, 10.267, 5.883], [10.132, 8.236, 9.643], [5.472, 1.059, 12.09], [8.077, 5.046, 8.052], [3.539, 1.88, 15.353], [4.223, 0.804, 11.093], [6.62, 4.614, 10.295], [0.648, 8.436, 12.734], [3.067, 4.427, 10.276], [0.864, 7.767, 14.186], [4.542, 0.902, 9.504], [2.134, 8.804, 9.391], [1.651, 4.66, 9.522], [4.184, 5.686, 7.94], [3.008, 8.494, 10.714], [8.884, 2.545, 8.164], [4.571, 6.675, 5.543], [6.017, 2.934, 6.306], [1.333, 4.062, 6.547], [5.483, 9.218, 15.523], [1.945, 7.972, 11.834], [6.589, 5.791, 12.752], [3.672, 9.811, 11.35], [9.097, 10.41, 7.523], [0.568, 3.974, 12.338], [2.568, 8.235, 5.562], [4.807, 3.928, 12.142], [8.727, 3.839, 7.191], [9.053, 9.429, 17.009], [7.068, 1.031, 9.803], [7.56, 3.459, 6.102], [9.016, 7.912, 10.737], [10.188, 4.301, 6.554], [7.256, 3.272, 12.503], [1.618, 2.688, 5.713], [0.97, 7.788, 8.915], [1.337, 6.225, 9.175], [8.205, 0.292, 10.707], [4.386, 8.223, 7.639], [10.351, 5.138, 13.185], [6.209, 0.022, 7.558], [9.603, 0.735, 9.962], [0.701, 8.116, 7.38], [10.209, 9.089, 5.362], [0.557, 4.157, 10.668], [3.326, 3.577, 11.635], [6.171, 10.5, 5.928], [0.667, 1.459, 7.818], [8.422, 6.469, 10.353], [2.187, 3.975, 12.736], [4.106, 7.4, 10.167], [5.818, 1.536, 5.467], [7.659, 10.104, 5.352], [1.819, 3.884, 8.069], [4.148, 8.184, 6.017], [5.887, 1.155, 8.668], [1.2, 8.951, 6.076], [4.926, 4.071, 5.914], [9.696, 1.158, 8.408], [5.078, 9.391, 5.427], [9.751, 7.799, 12.17], [6.328, 4.468, 11.888], [1.77, 10.483, 6.088], [5.759, 2.565, 7.877], [6.474, 6.03, 16.98], [4.274, 2.491, 22.223], [0.273, 9.495, 20.635], [6.63, 4.203, 18.952], [3.154, 1.978, 11.402], [8.091, 7.61, 17.37], [6.94, 7.741, 21.12], [1.396, 0.712, 19.098], [4.276, 5.99, 22.222], [3.13, 0.742, 22.645], [9.502, 7.773, 18.816], [5.573, 7.74, 22.593], [4.828, 4.796, 14.95], [0.276, 5.993, 20.635], [5.524, 9.494, 20.637], [0.848, 0.979, 14.967], [0.321, 4.241, 22.59], [8.05, 2.491, 20.832], [8.052, 5.992, 20.83], [0.348, 2.364, 18.537], [6.735, 7.785, 18.942], [9.171, 2.713, 17.342], [4.18, 7.848, 18.604], [5.087, 5.913, 18.399], [7.988, 9.17, 10.68], [4.23, 0.698, 18.34], [8.38, 4.242, 22.643], [0.243, 6.122, 18.52], [5.521, 2.493, 20.636], [3.132, 7.742, 22.644], [8.528, 6.844, 15.38], [1.557, 7.793, 18.984], [0.27, 2.49, 20.632], [9.525, 2.49, 22.219], [3.129, 4.242, 22.648], [4.02, 9.264, 16.27], [5.571, 4.24, 22.592], [9.528, 9.49, 22.223], [6.794, 0.64, 18.939], [9.525, 5.99, 22.22], [0.324, 0.742, 22.592], [10.446, 6.194, 14.894], [1.689, 4.242, 21.119], [2.802, 9.492, 20.833], [5.317, 9.533, 18.546], [5.524, 5.991, 20.635], [5.798, 10.491, 14.581], [1.315, 4.725, 15.472], [1.088, 4.282, 18.937], [8.382, 0.743, 22.647], [4.276, 9.492, 22.222], [6.939, 0.742, 21.121], [6.569, 2.262, 16.931], [0.109, 9.547, 18.487], [7.714, 4.096, 17.129], [0.841, 6.901, 16.736], [2.799, 2.492, 20.834], [2.803, 5.99, 20.833], [5.333, 2.322, 18.533], [5.572, 0.743, 22.594], [1.688, 0.741, 21.118], [6.584, 5.962, 14.718], [1.742, 2.355, 17.068], [8.051, 9.492, 20.839], [1.69, 7.742, 21.119], [8.508, 1.104, 14.942], [8.382, 7.739, 22.646], [0.323, 7.743, 22.591], [6.938, 4.242, 21.119], [9.479, 0.73, 18.667], [2.634, 7.927, 17.195], [8.125, 0.786, 17.176], [7.541, 4.226, 15.201], [4.262, 3.951, 18.003], [6.528, 9.438, 16.836], [10.093, 0.976, 13.645], [6.736, 1.644, 13.667], [5.775, 7.806, 14.866], [1.536, 9.695, 16.994], [3.184, 4.036, 15.879], [0.387, 10.037, 12.803], [9.029, 5.574, 17.666], [2.221, 0.874, 16.127], [10.443, 2.517, 12.772], [8.297, 0.696, 12.295]]}, "structure_after_r2SCAN": {"cell_angstrom": [10.5, 10.5, 28.0], "elements": "Si O Si O O Si Si O Si O O O O Si O Si O O O O Si O Si O O Si Si Si O O O O Si O O Si O O O Si O O O Si O Si O O O O O O O Si Si O O O O O O O Si Si Si O Si O O Si O O O Hf O O O Hf Hf O Hf O O O O O O O O O O Hf O O O Hf O O O Hf O O O O O Hf O O O Hf O Hf O Hf Hf O Hf O O O O O Hf Hf O Hf Hf O O O Hf O Hf Hf O O Hf O O O Hf O Hf Hf O O O Ti Pa O O Pa O O Ti O O", "tags": "0000110001101111111110100001111010101101010011010100110011100000000011001221112122121221222111111121221122212212212212111222111122122112212221111111111111111", "positions_angstrom": [[4.75, 7.036, 8.7], [2.42, 5.132, 5.954], [0.911, 1.338, 6.219], [9.968, 1.146, 5.45], [3.616, 5.929, 16.699], [7.38, 5.701, 9.343], [4.015, 5.354, 6.331], [6.361, 6.863, 8.91], [9.177, 10.267, 5.883], [10.135, 8.224, 9.648], [5.464, 1.058, 12.082], [8.077, 5.046, 8.052], [3.707, 1.763, 15.152], [4.22, 0.77, 11.086], [6.601, 4.535, 10.147], [0.655, 8.338, 12.655], [3.101, 4.421, 10.234], [0.92, 7.673, 14.095], [4.548, 0.869, 9.502], [2.141, 8.809, 9.374], [1.681, 4.666, 9.494], [4.184, 5.686, 7.94], [3.014, 8.473, 10.689], [8.884, 2.545, 8.164], [4.571, 6.675, 5.543], [6.017, 2.934, 6.306], [1.333, 4.062, 6.547], [5.623, 9.068, 15.266], [1.951, 7.886, 11.766], [6.616, 5.689, 12.548], [3.67, 9.778, 11.36], [9.097, 10.41, 7.523], [0.621, 3.892, 12.248], [2.568, 8.235, 5.562], [4.847, 3.815, 12.023], [8.727, 3.839, 7.191], [9.184, 9.249, 16.735], [7.073, 1.021, 9.793], [7.56, 3.459, 6.102], [9.003, 7.875, 10.718], [10.188, 4.301, 6.554], [7.3, 3.166, 12.318], [1.618, 2.688, 5.713], [0.97, 7.788, 8.915], [1.354, 6.229, 9.177], [8.212, 0.262, 10.67], [4.386, 8.223, 7.639], [10.355, 5.051, 13.042], [6.209, 0.022, 7.558], [9.614, 0.713, 9.956], [0.701, 8.116, 7.38], [10.209, 9.089, 5.362], [0.599, 4.094, 10.603], [3.348, 3.524, 11.554], [6.171, 10.5, 5.928], [0.667, 1.459, 7.818], [8.409, 6.434, 10.335], [2.239, 3.944, 12.683], [4.116, 7.386, 10.163], [5.818, 1.536, 5.467], [7.659, 10.104, 5.352], [1.819, 3.884, 8.069], [4.148, 8.184, 6.017], [5.887, 1.155, 8.668], [1.2, 8.951, 6.076], [4.926, 4.071, 5.914], [9.696, 1.158, 8.408], [5.078, 9.391, 5.427], [9.738, 7.71, 12.148], [6.354, 4.347, 11.724], [1.77, 10.483, 6.088], [5.759, 2.565, 7.877], [6.586, 5.85, 16.724], [4.367, 2.314, 21.927], [0.367, 9.318, 20.338], [6.745, 4.016, 18.656], [3.12, 1.931, 11.352], [8.193, 7.452, 17.114], [7.033, 7.564, 20.824], [1.515, 0.545, 18.792], [4.37, 5.813, 21.926], [3.224, 0.565, 22.348], [9.605, 7.579, 18.544], [5.666, 7.562, 22.296], [4.923, 4.611, 14.744], [0.369, 5.816, 20.338], [5.618, 9.317, 20.34], [1.013, 0.848, 14.796], [0.414, 4.064, 22.293], [8.143, 2.314, 20.535], [8.146, 5.814, 20.533], [0.474, 2.198, 18.25], [6.814, 7.59, 18.665], [9.29, 2.557, 17.097], [4.277, 7.687, 18.323], [5.191, 5.755, 18.127], [7.986, 9.143, 10.67], [4.34, 0.536, 18.01], [8.474, 4.064, 22.346], [0.36, 5.944, 18.24], [5.615, 2.315, 20.34], [3.226, 7.565, 22.348], [8.561, 6.711, 15.147], [1.669, 7.618, 18.702], [0.364, 2.313, 20.335], [9.619, 2.313, 21.923], [3.223, 4.065, 22.351], [4.159, 9.107, 16.002], [5.665, 4.063, 22.296], [9.622, 9.313, 21.926], [6.887, 0.475, 18.656], [9.618, 5.813, 21.923], [0.417, 0.565, 22.295], [10.484, 6.076, 14.74], [1.782, 4.064, 20.822], [2.896, 9.315, 20.536], [5.414, 9.365, 18.261], [5.618, 5.814, 20.339], [5.977, 10.385, 14.414], [1.325, 4.566, 15.31], [1.208, 4.11, 18.668], [8.476, 0.566, 22.35], [4.369, 9.314, 21.925], [7.032, 0.564, 20.825], [6.696, 2.082, 16.626], [0.231, 9.359, 18.193], [7.84, 3.921, 16.849], [0.963, 6.767, 16.496], [2.893, 2.315, 20.537], [2.896, 5.813, 20.536], [5.446, 2.155, 18.228], [5.666, 0.566, 22.297], [1.782, 0.564, 20.821], [6.628, 5.805, 14.498], [1.92, 2.243, 16.822], [8.144, 9.315, 20.542], [1.784, 7.564, 20.822], [8.648, 0.986, 14.798], [8.475, 7.562, 22.35], [0.416, 7.566, 22.294], [7.032, 4.064, 20.822], [9.61, 0.555, 18.381], [2.753, 7.768, 16.909], [8.255, 0.604, 16.915], [7.617, 4.028, 14.919], [4.369, 3.782, 17.704], [6.663, 9.229, 16.586], [10.184, 0.882, 13.536], [6.81, 1.632, 13.602], [5.869, 7.668, 14.573], [1.684, 9.53, 16.733], [3.217, 3.918, 15.644], [0.396, 9.939, 12.664], [9.183, 5.392, 17.32], [2.413, 0.734, 15.923], [10.536, 2.43, 12.674], [8.307, 0.683, 12.256]]}, "run_times": ["melt and quench of 2 cells with the learned potential PET-MAD, 64 runs (157 atoms): 2,881 to 5,072 s each on 4 vCPUs (AMD EPYC, Intel Xeon).", "r²SCAN relaxation, 128 runs (157 atoms): 194 to 1,286 s each on 16 vCPUs (AMD EPYC, Intel Xeon).", "HSE06 single point, 4 runs (157 atoms): 409 to 692 s each on 16 vCPUs (AMD EPYC)."]}